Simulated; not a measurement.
{"formula": "DyMn2Si2", "space_group": "I4/mmm", "property": "magnetic moments under pressure", "method": {"name": "r²SCAN, from cells of slightly less and more volume with the shape and atoms relaxed, at 0 K", "program": "our DFT code", "known_error": "In our tests of r²SCAN on three strongly magnetic metals, the net moment's fall with pressure was within 12% of the measured one in two of them, but three times too small in YFe₂, and in 29 crystals whose d ln m/d ln V was 1 or more, another meta-GGA found no magnetic order in half, and typically differed by a factor of two in the rest; none of those tests used our PAW files with 4f in the core."}, "notes": ["r²SCAN can give V, Cr or Mn moments that are too large, or that the real metal lacks, and may then make it far too soft. In one test, on ten metals in which a third or more of the atoms were of those elements and had at least 1 μB, three bulk moduli were 24 to 43% below the measured ones, and the rest within 18%.", "The remaining notes are on the crystal's structure and ground state.", "Dy is calculated as trivalent, with its 4f electrons held in the core, so their moment and levels are left out. Its PAW file is pslibrary's, regenerated with an added f projector that was set by agreement with VASP.", "r²SCAN can give a metal moments that are too large, or that the real one lacks, and can choose the wrong order."], "values": {"log_moment_slope_with_log_volume": 1.0, "hydrostatic_bulk_modulus_GPa": 130}, "structure": {"cell": {"a": 3.876, "c": 10.464}, "sites": [["Dy", "2a", 0, 0, 0], ["Mn", "4d", 0, 0.5, 0.25], ["Si", "4e", 0, 0, 0.3825]], "relaxed_in": "r²SCAN", "starting_structure": "a calculated one from the Materials Project"}, "ground_state": {"method": "r²SCAN", "program": "our DFT code", "energy_above_hull_meV_per_atom": 0, "magnetic_order_without_4f_moments": "antiferromagnetic"}, "notes_on_the_results": {"notes": ["With 2% less and more volume (steps of 0.02 in ln V), and the shape and atoms relaxed, in the same magnetic order, the pressure changes by +2.72 and −2.48 GPa, which is a bulk modulus of 130 GPa. Each 1% of volume changes a by 0.32% and c by 0.37%.", "The integral of the spin density's size, which is 1.11 μB per atom, changes by −1.99% when squeezed and by +2.01% when stretched, so d ln m/d ln V is 1.00."]}, "run_times": {"this_property": ["Our DFT code, r²SCAN relaxation in a fixed cell, 5 runs (10 atoms, 588 k-points, spin-polarised): from 16 s (1 step) to 22 s (3 steps) on 16 vCPUs (AMD EPYC), summing to 94 s."]}}